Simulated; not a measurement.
{"formula": "Ca4N2HBr", "space_group": "R-3m", "property": "spin–orbit splittings at the band edges", "method": {"name": "r²SCAN with spin–orbit coupling", "program": "dft", "known_error": "In our tests on 11 semiconductors with no atom heavier than tellurium, r²SCAN's split-off energies were typically 5% under the measured ones (in Carrier and Wei, arXiv:cond-mat/0403409), while its gaps are usually too narrow, and its spin splittings have had only one test against measurement (Sakano et al., arXiv:1205.3005)."}, "notes": ["The bands, and so the gap, were made self-consistent with spin–orbit coupling, with no atom moved.", "The crystal has an inversion, which with time reversal keeps every level twofold, so no band's spins are split.", "Coordinates of k are in the reciprocal axes of the conventional cell.", "The remaining notes are on the crystal's structure and ground state.", "The gap in r²SCAN is typically 20 to 30% too narrow, by our tests."], "structure": {"cell": {"a": 3.636, "c": 38.028}, "sites": [["Ca", "6c", 0, 0, 0.1079], ["Ca", "6c", 0, 0, 0.3768], ["N", "6c", 0, 0, 0.2576], ["H", "3a", 0, 0, 0], ["Br", "3b", 0, 0, 0.5]], "relaxed_in": "r²SCAN", "starting_structure": "a calculated one, made by putting other elements into a structure from the Materials Project or the Crystallography Open Database and relaxing it with the learned potential PET-OMat"}, "values": {"r²SCAN_gap_without_the_coupling_eV": 2.62, "r²SCAN_gap_with_the_coupling_eV": 2.62, "valence_top_at": "zone-boundary point k = (0.5, 0, 0.5)", "conduction_bottom_at": "zone-boundary point k = (0.5, 0, 0.5)", "valence_spin_splitting_meV": 0, "valence_spin_splitting_coefficient_α_eV_Å": 0, "conduction_spin_splitting_meV": 0, "conduction_spin_splitting_coefficient_α_eV_Å": 0}, "ground_state": {"method": "r²SCAN", "program": "dft", "energy_above_hull_meV_per_atom": 7, "magnetic_order": "none"}, "notes_on_the_results": {"notes": ["Without the coupling, neither edge is a threefold level that lies clear of the other bands, so no split-off energy is given."]}, "run_times": {"this_property": ["r²SCAN+SOC single point with band energies (8 atoms, 100 k-points, with a search for the band edges over many further k-points): 13 s on 16 vCPUs (Intel Xeon)."]}}